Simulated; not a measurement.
{"formula": "CsCuRuF6", "space_group": "C2/c", "property": "refractive index and optical absorption", "method": {"name": "r²SCAN by independent particles, moved to HSE06's gap, without excitons, local fields, phonons or spin–orbit coupling", "program": "dft", "known_error": "We have no test on magnets, and in our tests on 54 other crystals with direct gaps over 1.2 eV, it missed the refractive index measured below the gap by 3% on average."}, "notes": ["The onsets share the error of HSE06's gap. In our tests on 44 magnetic insulators of 3d metals, HSE06 missed the measured gap, mostly an edge of absorption, by 0.7 eV on average, and was usually too wide.", "Coordinates of k are in the reciprocal axes of the conventional cell.", "The remaining notes are on the crystal's structure and ground state.", "r²SCAN can choose the wrong magnetic order, or give one to a crystal that really has none."], "caution": "Some of these results are doubtful; see the notes after them.", "values": {"refractive_index_at_long_wavelengths": 1.81, "electronic_permittivity": 3.27, "refractive_index_at_589_nm": 2.2, "refractive_index_at_589_nm_by_polarisation": {"nearly perpendicular to the ab plane": 1.83, "at 7° from a": 2.34, "along b": 2.39}, "birefringence_at_long_wavelengths": 0.176, "birefringence_at_589_nm": 0.565, "abbe_number": null, "onset_of_direct_absorption_at_1_per_μm_eV": 2.38, "onset_above_band_gap_eV": 0.03, "onset_of_direct_absorption_at_10_per_μm_eV": 2.38, "direct_absorption_at_589_nm_per_μm": 0, "efficiency_of_an_ideal_solar_cell_0.5_μm_thick_by_direct_absorption_percent": 14.5}, "structure": {"cell": {"a": 10.279, "b": 10.669, "c": 7.148, "beta": 132.78}, "sites": [["Cs", "4e", 0, 0.3647, 0.25], ["Cu", "4a", 0, 0, 0], ["Ru", "4c", 0.25, 0.25, 0], ["F", "4e", 0, 0.0593, 0.25], ["F", "4e", 0, 0.6773, 0.25], ["F", "8f", 0.2017, 0.1198, 0.1415], ["F", "8f", 0.2051, 0.1364, 0.7458]], "relaxed_in": "r²SCAN", "starting_structure": "a calculated one from the Alexandria database"}, "ground_state": {"method": "r²SCAN", "program": "dft", "energy_above_hull_meV_per_atom": 26, "magnetic_order": "antiferromagnetic"}, "notes_on_the_results": {"notes": ["Every transition is moved up by 2.01 eV, which makes the least direct gap 2.38 eV, as in HSE06. The band gap in HSE06 is 2.34 eV, and without phonons nothing is absorbed between the two.", "The transition across r²SCAN's least direct gap, at the zone-boundary point k = (0.5, 0.5, −0.5), is weak: its Kane energy 2|p|²/m is 0.03 eV, as a mean over polarisations. No transition at that point up to 3.0 eV higher has a mean Kane energy of 1 eV. But absorption is strong just above that gap, so the transition across the least direct gap doesn't describe the edge.", "The polarisations' onsets lie close together: their spread, from where one reaches 1 per μm to where all do, is 0.01 eV.", "Up to 9 eV, the mean ε₂, smoothed by 0.1 eV, has peaks of 6.1 at 2.5 eV, 1.3 at 4.4 eV, 0.71 at 5.7 eV and 1.1 at 7.3 eV.", "The mean index doesn't rise from 656 nm to 486, where it is 2.04 and 1.27, so it has no Abbe number.", "Sunlight (AM1.5G) offers 8.3 mA/cm² above the band gap of 2.34 eV, of which a film 500 nm thick on a mirror, with no reflection at its front, absorbs 7.7. With only the radiative loss of a perfect absorber with that gap, a film's efficiency would be 14.5%. That is as uncertain as the absorption near the edge.", "The shift exceeds the gap that it corrects, so the strength of the absorption near the edge is uncertain. Where that absorption is strong, the index is uncertain too, even at long wavelengths. In a magnet one shift for all transitions is crude, and those within an ion's own shell, which colour many such crystals, are missing.", "The remaining notes are on the crystal's structure and ground state.", "The crystal's relaxation began in space group Imma with 18 atoms in the primitive cell, and didn't keep that symmetry.", "Without a U, the gap in r²SCAN of a compound with moments on an open d shell can be several times too narrow.", "The ground state leaves out spin–orbit coupling, which is strong on Ru, and can change or remove the moments, and with them the order and any gap."]}, "run_times": {"this_property": ["HSE06 single point with band energies (18 atoms, 3×3×3 k-mesh, bands at 6 k-points, spin-polarised): 70 s on 16 vCPUs (Intel Xeon).", "r²SCAN single point with independent-particle optics (18 atoms, 144 k-points, 72-point k-mesh for the optics, 156 bands, k·p interpolation between the k-points, spin-polarised): 85 s on 16 vCPUs (Intel Xeon).", "r²SCAN single point with independent-particle optics (18 atoms, 144 k-points, 1 k-point for the optics, 32 empty bands, spin-polarised): 2.5 min on 16 vCPUs (Intel Xeon).", "Together these used 82 vCPU-minutes."]}}